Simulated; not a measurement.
{"subject": "A step of wet etching: the Ge–Si bond of GeH₂(SiH₃)–SiH₃, attacked in water by water, with 1 further water molecule", "context": "The cluster is a free molecule that stands for one site of SiGe, with no lattice to hold it. The etchant is met in rinses and every aqueous bath. Clusters and etchants are crossed systematically, so this needn't be a workable etch, and one step's rate isn't a film's etch rate.", "cluster_smiles": "[SiH3][GeH2:1][SiH3:2]", "etchant_smiles": "[OH2:3]", "numbered_atoms": "1 is the centre, 2 leaves it, and 3 or an atom like it attacks. Protons on N, O, S and halogens are free to move, so the names are of the starting forms.", "total_charge": 0, "method": {"search": "A learned potential (OrbMol-v2), with a correction for the solvent that we fitted to DFT, searched at random for the complexes, intermediates and saddles, with protons passing directly or by way of the other molecules. It kept only paths on which the named etchant breaks the named bond, though a water may bind the centre too, and which leave the cluster's other bonds whole. So an attack by another of the molecules, on another bond or on a capping group may be faster. Most of that search ran on a quicker network that we taught to copy the potential, which then refined the lowest. All structures are closed shells, so no path by way of radicals, or of the solid's own electrons and holes, was searched.", "structures_and_vibrations": "B3LYP-D4 in PySCF, in a C-PCM continuum of water with SMD's radii (but at least 2 Å for metals), then converged the lowest candidates, followed each saddle downhill to both its ends by relaxations in short steps, and gave the vibrations, by differences of its forces. Its basis is def2-SVP on H to F, and def2-TZVP on heavier atoms without the main groups' f functions, with diffuse functions on N, chalcogens and halogens. Every structure, vibration and energy here is from DFT or beyond. ", "energies": "Final energies are single points by PySCF, in the def2-TZVPD basis with density fitting, in SMD's continuum of water at 25 °C, with SMD18's radii for Br and I and at least 2 Å for each metal. Elements past Kr have def2's scalar-relativistic core potentials, and there is no other relativity, no spin–orbit coupling and no counterpoise correction. The second continuum is C-PCM, with 1.2 times the van der Waals radii (1.32 Å for H, and at least 2.4 Å for metals) and no surface tensions. The values in a vacuum are on the same structures. There most ions with two or more negative charges don't bind their last electrons, which only the basis holds in. CCSD(T) is a composite estimate of its basis limit in a vacuum, with ωB97M-V's solvation energy added: Hartree–Fock in quadruple zeta, MP2's correlation extrapolated from triple and quadruple zeta (both by PySCF), and Psi4's DLPNO-CCSD(T) less its local MP2 in triple zeta, with its normal cut-offs, but for a tight one on pairs and looser ones on triples. The bases are jun-cc-pV(n+d)Z for H, B to F and Al to Cl, cc-pwCVnZ for the d block, and aug-cc-pwCVnZ less its highest diffuse shell for the heavier p block, with core potentials from Cu on. The d block's outer cores and the heavier p block's d shells are correlated, and other cores are frozen. On 14 small reactions of ours, the local approximation was 0.014 eV (0.6% of their mean size) from canonical CCSD(T) on average, and at most 0.04 eV (3%), and bound every complex a little too weakly.", "charges_and_bond_orders": "Charges, Wiberg's bond orders (both in intrinsic atomic orbitals) and frontier levels are ωB97M-V's in SMD. Atoms are numbered by their lines in that point's own structure, and angles are in degrees.", "free_energies": "A free energy adds to each method's energy the zero-point and thermal terms of a rigid rotor and harmonic oscillator, with Grimme's free-rotor entropy for soft modes, at 1 mol/L. Each state is the lowest arrangement that was found for it, with no symmetry number or entropy of conformers, so values are for one bond. Changes of conformer and of hydrogen bonds, the moves of protons away from an intermediate's centre or within the reactants' and products' complexes, and a metal's uptake of water are all taken to be fast.", "barriers_and_rates": "The barrier is the largest rise in free energy along the path, from the separate reactants, their complex, or any intermediate that is reached before that rise's top. B3LYP-D4, with estimated thermal terms, judges which minima off the path are so reached. But where such a minimum seemed deep enough to raise the barrier, and its way in lay within about 30 kJ/mol of that top, ωB97M-V at 25 °C settles it for all methods. Every method's barrier is along the path that is lowest by ωB97M-V, which needn't be its own lowest. Rates are Eyring's, with no tunnelling or recrossing. The continuum is that of pure water at 25 °C at every temperature, which is a rough stand-in for a hot or concentrated bath, and its own entropy is counted in the energy. Bringing molecules together costs a gas's entropy here, so a barrier from the separate reactants probably grows too fast with temperature, by roughly 15 kJ/mol in 100 K, and these rates give no reliable activation energy."}, "known_errors": "These calculations missed their check against measurements, in every method. On 31 measured rates of molecules in water, ωB97M-V's barriers are 13 kJ/mol (17%) off on average, which is over a hundredfold in rate. It orders 49 of 53 clearly different pairs of molecules' rates rightly, but its differences are about as far off as the measured ones are large. Against 19 etch rates of Si, Ge and their compounds, each taken as one site's barrier, it's 27 kJ/mol (30%) off, and orders only 16 of 21 clear pairs rightly, so it doesn't predict selectivities. Its 22 activation energies are 30 kJ/mol (51%) too low on average. No molecule tested an oxidation, fluoride's attack on Si, or any bond of Si or Ge but Si–O, and nothing tested HfO₂, ZrO₂, a low-k film or any III–V compound but AlN. For bonds of Ge, ωB97M-V rightly makes SiGe slower than Si in TMAH, but with a barrier 40 kJ/mol (46%) too high. That of Ge in H₂O₂ is 57 (83%) too high, which wrongly makes it slower than Si there, though it really etches far faster. In our own tests, three new searches in place of the one, with an earlier and less thorough way of following them up, moved 102 barriers by 4 kJ/mol (6%) on average, 13 of them by over 10, and by at most 26. Converging and vibrating the structures again in a triple-zeta basis on every atom moved 21 smaller cases' barriers by 1.2 kJ/mol (1.4%) on average, and by at most 4. The forces leave out the grid's response. Adding it, on a finer grid, moved 34 structures' free energies by 0.3 kJ/mol on average (0.4% of a typical barrier), and by at most 3.", "separate_reactants": {"about": "The zero of every level is the cluster alone at 1 mol/L, and the etchant together with its waters at 27.7 mol/L, which is pure water's 55.3 shared among such clusters, each in the continuum.", "cluster": {"centre": "Ge2", "centre's_charge": 0.05, "centre's_neighbours": [{"atoms": "Ge2–Si3", "group": "SiH₃, which leaves", "length_ang": 2.391, "bond_order": 1.0, "charge": 0.44}, {"atoms": "Ge2–Si1", "group": "SiH₃", "length_ang": 2.391, "bond_order": 1.0, "charge": 0.44, "angle_from_the_leaving_atom": 111}, {"atoms": "Ge2–H7", "group": "H", "length_ang": 1.545, "bond_order": 0.97, "charge": -0.07, "angle_from_the_leaving_atom": 109}, {"atoms": "Ge2–H8", "group": "H", "length_ang": 1.545, "bond_order": 0.97, "charge": -0.07, "angle_from_the_leaving_atom": 109}], "highest_filled_eV": -9.633, "lowest_empty_eV": 1.108}, "etchant_with_its_waters": {"molecules": "2 H₂O", "highest_filled_eV": -11.431}}, "mechanism": "direct: no adduct of the new group was found to lie on the path", "lowest_path_found": [{"point": "the reactants' complex", "molecules": "GeSi₂H₈ + 2 H₂O", "free_energy_at_25_C_kJ_per_mol": {"ωB97M-V": 18.1, "PBE0-D3(BJ)": 16.4, "r²SCAN-D4": 17.6, "LC-ωPBE-D3(BJ)": 17.0, "CCSD(T)": 19.6, "ωB97M-V in C-PCM": 25.8}, "energy_without_thermal_terms_by_ωB97M-V_kJ_per_mol": -14.7, "centre": "Ge2", "centre's_charge": 0.05, "centre's_neighbours": [{"atoms": "Ge2–Si3", "group": "SiH₃, which leaves", "length_ang": 2.391, "bond_order": 1.0, "charge": 0.43}, {"atoms": "Ge2–Si1", "group": "SiH₃", "length_ang": 2.391, "bond_order": 1.0, "charge": 0.44, "angle_from_the_leaving_atom": 111}, {"atoms": "Ge2–H9", "group": "H", "length_ang": 1.544, "bond_order": 0.97, "charge": -0.07, "angle_from_the_leaving_atom": 110}, {"atoms": "Ge2–H10", "group": "H", "length_ang": 1.545, "bond_order": 0.97, "charge": -0.07, "angle_from_the_leaving_atom": 109}], "imaginary_modes_counted_as_real_per_cm": ["36i"]}, {"point": "saddle 1", "what": "Between the two ends of its descents, Ge2–O4 forms, Ge2–Si3 breaks and H14 moves from O4 to Si3.", "unstable_mode_per_cm": "179i", "that_mode_mostly_changes": ["Ge2–Si3", "Si3–H14"], "free_energy_at_25_C_kJ_per_mol": {"ωB97M-V": 207.6, "PBE0-D3(BJ)": 201.0, "r²SCAN-D4": 201.2, "LC-ωPBE-D3(BJ)": 222.7, "CCSD(T)": 224.3, "ωB97M-V in C-PCM": 210.1}, "energy_without_thermal_terms_by_ωB97M-V_kJ_per_mol": 171.8, "centre": "Ge2", "centre's_charge": 0.5, "centre's_neighbours": [{"atoms": "Ge2–Si3", "group": "SiH₃, which leaves", "length_ang": 3.066, "bond_order": 0.37, "charge": -0.13}, {"atoms": "Ge2–Si1", "group": "SiH₃", "length_ang": 2.379, "bond_order": 0.98, "charge": 0.44, "angle_from_the_leaving_atom": 80}, {"atoms": "Ge2–O4", "group": "OH₂", "length_ang": 2.007, "bond_order": 0.46, "charge": -0.67, "hydrogen_bonds_accepted": 0, "angle_from_the_leaving_atom": 76}, {"atoms": "Ge2–H9", "group": "H", "length_ang": 1.564, "bond_order": 0.88, "charge": -0.13, "angle_from_the_leaving_atom": 162}, {"atoms": "Ge2–H10", "group": "H", "length_ang": 1.535, "bond_order": 0.95, "charge": -0.06, "angle_from_the_leaving_atom": 80}], "other_changing_bonds": [{"atoms": "Si3–H14", "length_ang": 2.514, "bond_order": 0.07}], "other_imaginary_modes_counted_as_real_per_cm": ["33i"]}, {"point": "the products' complex", "molecules": "GeSiH₆O + SiH₄ + H₂O", "free_energy_at_25_C_kJ_per_mol": {"ωB97M-V": 26.7, "PBE0-D3(BJ)": 41.6, "r²SCAN-D4": 33.2, "LC-ωPBE-D3(BJ)": 33.8, "CCSD(T)": 35.5, "ωB97M-V in C-PCM": 29.9}, "energy_without_thermal_terms_by_ωB97M-V_kJ_per_mol": -2.2, "centre": "Ge2", "centre's_charge": 0.65, "centre's_neighbours": [{"atoms": "Ge2–Si3", "group": "SiH₄, which leaves", "length_ang": 4.139, "bond_order": 0, "charge": 0.57}, {"atoms": "Ge2–Si1", "group": "SiH₃", "length_ang": 2.391, "bond_order": 0.98, "charge": 0.43}, {"atoms": "Ge2–O4", "group": "OH", "length_ang": 1.84, "bond_order": 0.72, "charge": -0.84, "hydrogen_bonds_accepted": 1}, {"atoms": "Ge2–H9", "group": "H", "length_ang": 1.543, "bond_order": 0.94, "charge": -0.1}, {"atoms": "Ge2–H10", "group": "H", "length_ang": 1.541, "bond_order": 0.94, "charge": -0.1}]}], "barrier": {"at_25_C_kJ_per_mol": {"ωB97M-V": 207.6, "PBE0-D3(BJ)": 201.0, "r²SCAN-D4": 201.2, "LC-ωPBE-D3(BJ)": 222.7, "CCSD(T)": 224.3, "ωB97M-V in C-PCM": 210.1}, "range_over_the_methods_kJ_per_mol": 23.3, "that_range_as_percent_of_ωB97M-V's_barrier": 11, "by_ωB97M-V_it_runs": "from the separate reactants to saddle 1", "its_parts_by_ωB97M-V_kJ_per_mol": {"energy_in_a_vacuum": 190.7, "the_continuum": -19.0, "zero_point_energy": 1.6, "thermal_enthalpy": -0.7, "minus_T_times_entropy": 34.9}, "the_same_rise_by_the_structures'_B3LYP-D4_kJ_per_mol": 212.7}, "rates": [{"celsius": 25, "barrier_by_ωB97M-V_kJ_per_mol": 207.6, "log10_of_the_rate_per_second_in_pure_water": {"ωB97M-V": -23.6, "PBE0-D3(BJ)": -22.4, "r²SCAN-D4": -22.5, "LC-ωPBE-D3(BJ)": -26.2, "CCSD(T)": -26.5, "ωB97M-V in C-PCM": -24.0}}, {"celsius": 80, "barrier_by_ωB97M-V_kJ_per_mol": 214.4, "log10_of_the_rate_per_second_in_pure_water": {"ωB97M-V": -18.9, "PBE0-D3(BJ)": -17.9, "r²SCAN-D4": -17.9, "LC-ωPBE-D3(BJ)": -21.1, "CCSD(T)": -21.3, "ωB97M-V in C-PCM": -19.2}}, {"celsius": 160, "barrier_by_ωB97M-V_kJ_per_mol": 224.3, "log10_of_the_rate_per_second_in_pure_water": {"ωB97M-V": -14.1, "PBE0-D3(BJ)": -13.3, "r²SCAN-D4": -13.3, "LC-ωPBE-D3(BJ)": -15.9, "CCSD(T)": -16.1, "ωB97M-V in C-PCM": -14.4}}], "net_reaction": {"about": "That bond's reaction with the neutral reagent, between separate molecules in the continuum with no explicit water, each at 1 mol/L but for water, which is pure. Against eight measured equilibria, ωB97M-V's net reactions are 28 kJ/mol (109%) too favourable for the four in which HF replaces a borate's OH, and 6 (47%) off on average for the rest.", "smiles": "O + [SiH3][GeH2][SiH3] >> [OH][GeH2][SiH3] + [SiH4]", "free_energy_at_25_C_kJ_per_mol": {"ωB97M-V": -3.8, "PBE0-D3(BJ)": 12.1, "r²SCAN-D4": 2.0, "LC-ωPBE-D3(BJ)": 5.4, "CCSD(T)": 4.0, "ωB97M-V in C-PCM": -3.7}, "energy_without_thermal_terms_by_ωB97M-V_kJ_per_mol": 14.4}, "other_saddles_or_held_points": {"about": "These are the structures' own B3LYP-D4 energies, with no thermal terms, above the reactants' complex. None is on the paths above.", "list": [{"between": ["the reactants' complex", "an intermediate with the bond broken and a new group on the centre"], "is_a_saddle": false, "energy_kJ_per_mol": 200.0, "changing_bonds_ang": ["Ge–Si 3.91"]}, {"between": ["the products' complex", "an intermediate with the bond broken and a new group on the centre"], "is_a_saddle": true, "energy_kJ_per_mol": 211.1, "changing_bonds_ang": ["O–H 5.00"]}]}, "starts_in_the_search": 9056, "series": ["Ge–SiH₃, with H or SiH₃ on the centre, in which what changes is the number of SiH₃ groups on the centre", "Ge(SiH₃)–SiH₃, with H or OH on the centre, in which what changes is the number of OH groups on the centre", "Ge(SiH₃)–SiH₃, with H or F on the centre, in which what changes is the number of F groups on the centre", "MH₂ with two M′H₃ groups, one of which leaves, in which what changes is the elements M and M′", "GeH₂(SiH₃)–SiH₃ with each etchant"], "structures_ang": {"the separate cluster": ["Si -1.481 -1.152 -0.720", "Ge -0.502 0.791 0.270", "Si 1.864 0.550 0.514", "H -1.223 -2.344 0.131", "H -2.951 -0.991 -0.875", "H -0.888 -1.396 -2.061", "H -0.806 2.025 -0.609", "H -1.141 1.042 1.655", "H 2.465 1.764 1.126", "H 2.170 -0.618 1.382", "H 2.494 0.328 -0.813"], "the reactants' complex": ["Si 0.011 1.367 2.325", "Ge -0.540 -0.682 1.223", "Si -1.827 -0.285 -0.753", "O 2.028 1.178 -1.435", "O 1.603 -1.518 -2.035", "H -1.228 2.060 2.763", "H 0.865 1.123 3.517", "H 0.746 2.261 1.392", "H 0.756 -1.445 0.872", "H -1.350 -1.579 2.186", "H -1.146 0.711 -1.619", "H -2.020 -1.537 -1.530", "H -3.163 0.251 -0.381", "H 1.307 -1.958 -1.221", "H 1.238 1.506 -0.981", "H 0.897 -1.693 -2.677", "H 1.822 0.240 -1.645"], "saddle 1": ["Si -0.140 0.613 2.030", "Ge 1.191 -0.428 0.356", "Si 0.470 2.185 -1.076", "O 0.218 -1.025 -1.295", "O -1.723 -2.676 -0.781", "H 0.043 -0.024 3.364", "H 0.203 2.052 2.123", "H -1.559 0.457 1.624", "H 1.358 -1.949 0.679", "H 2.595 0.092 0.014", "H 0.694 2.569 -2.526", "H 1.588 2.960 -0.415", "H -0.714 3.068 -0.744", "H -0.154 -0.182 -1.650", "H -2.133 -2.455 0.071", "H -1.391 -3.582 -0.668", "H -0.547 -1.675 -1.106"], "the products' complex": ["Si -1.238 0.970 1.992", "Ge -1.915 -0.030 -0.071", "Si 1.743 -1.871 -0.670", "O -0.652 0.549 -1.278", "O 1.403 2.193 -0.560", "H 0.121 0.506 2.361", "H -2.200 0.572 3.051", "H -1.241 2.448 1.858", "H -3.283 0.458 -0.591", "H -1.871 -1.571 -0.080", "H 1.023 -1.583 0.592", "H 0.779 -2.270 -1.723", "H 2.497 -0.670 -1.104", "H 2.699 -2.985 -0.441", "H -0.706 0.094 -2.132", "H 2.150 1.614 -0.350", "H 0.691 1.577 -0.855"]}, "run_times": ["search by a learned potential (OrbMol-v2) plus a model of solvation, 2 runs (11 to 17 atoms): 19 to 800 s each on 16 vCPUs (AMD EPYC, Intel Xeon).", "convergence of saddles, with the descents to their ends, by B3LYP-D4 in C-PCM water, in PySCF, 3 runs (17 atoms): 433 to 635 s each on 4 vCPUs (AMD EPYC, Intel Xeon).", "relaxation of the lowest candidates by B3LYP-D4 in C-PCM water, in PySCF, 7 runs (3 to 17 atoms): 15 to 247 s each on 4 vCPUs (AMD EPYC).", "vibrations by B3LYP-D4 in C-PCM water, in PySCF, 3 runs (17 atoms): 177 to 236 s each on 16 vCPUs (AMD EPYC, Intel Xeon).", "def2-TZVPD single points in PySCF, in four functionals in SMD water, and in ωB97M-V also in C-PCM and a vacuum, 10 runs (3 to 17 atoms): 18 to 313 s each on 4 vCPUs (AMD EPYC, Intel Xeon).", "vibrations by B3LYP-D4 in C-PCM water, in PySCF, 5 runs (3 to 11 atoms): 7 to 152 s each on 4 vCPUs (AMD EPYC).", "search by a learned potential (OrbMol-v2) plus a model of solvation, 4 runs (3 to 9 atoms): 10 to 30 s each on 4 vCPUs (AMD EPYC)."]}